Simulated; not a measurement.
{"material": "amorphous Ga₆₅Zn₃₅ oxide", "family": "amorphous oxide semiconductors", "design": {"base": "Zn", "second": "Ga", "second_percent": 65, "third": null, "third_percent": 0, "fourth": null, "fourth_percent": 0}, "nominal_atomic_percent": {"Ga": 27.96, "O": 56.99, "Zn": 15.05}, "method": "One cell of this glass, which learned potentials quenched from the melt and DFT then relaxed. One cell's values scatter about the glass's. Springs kept the hot anions from pairing. So fast a quench leaves more disorder than a real glass has, and the composition may really crystallise or unmix. VASP then calculated the cells in r²SCAN+rVV10 at one k-point, without spin. A learned potential proposes how the ions follow a strain or a field, and directions in which it slides are pinned. That can leave one cell's modulus a fifth too high. The moduli are Voigt's averages, an upper bound. Neighbours are counted within 1.32 times the cation's usual distance to its three nearest anions, and their means are over the cations. The mean bond length averages each kind of bond's median. The formation energy is from the elements' crystals and molecules, with no correction. The electrons' responses are plain r²SCAN's. The spectrum is of independent electrons on a finer mesh, with the empty bands raised by HSE06's shift. Tauc's line is fitted where α is 30,000 to 200,000 per cm, and no gap is given where it ends well below the cells' lowest transitions. The index is at 633 nm, from ε∞ in a finite field, with that spectrum's dispersion.", "check_against_measurements": {"summary": "Against measurements on dense films and bulk glasses of oxides and oxynitrides, this method's mean error, and its root-mean-square error in a change, were: density 1% low and 5% (45 cases); Young's modulus 18% low and 21% (29 cases); index 1% high and 3% (34 cases); dielectric constant κ 3% low and 37% (76 cases); Tauc gap 13% low and 23% (31 cases, and 1 with no value). Over amorphous materials of all sorts, they were 1% high and 2% for 50 bond lengths, and 1% high and 13% for 53 coordination numbers. No formation energy or thermal conductivity was compared.", "properties": {"density": {"bar": "met", "least_change_taken_as_resolved": "12%"}, "Young's modulus": {"bar": "missed, with an error in a change of 21% (23% among films), against a bar of 11% and 64% for predicting no change", "least_change_taken_as_resolved": "26%"}, "refractive index": {"bar": "missed, with an error in a change of 4.1% among films, against a bar of 3.5% and 19% for predicting no change", "least_change_taken_as_resolved": "7%"}, "dielectric constant κ": {"bar": "missed, with an error in a change of 37% (45% among films), against a bar of 15% and 90% for predicting no change", "least_change_taken_as_resolved": "57%"}, "mean bond length": {"bar": "missed, with an error in a change of 2.7% among films, against a bar of 2% and 22% for predicting no change", "least_change_taken_as_resolved": "4%"}, "mean coordination number": {"bar": "missed, with an error in a change of 13% (15% among films), against a bar of 10% and 69% for predicting no change", "least_change_taken_as_resolved": "17%"}}}, "atoms_in_the_cell": {"Ga": 28, "O": 57, "Zn": 15}, "density_g_per_cm3": 5.047, "youngs_modulus_gpa": 86.947, "mean_coordination": 4.186, "mean_bond_length_angstrom": 1.9, "formation_energy_ev_per_atom": -1.859, "bulk_modulus_gpa": 76.352, "shear_modulus_gpa": 33.181, "failures": [], "structure_from_the_learned_potential": {"cubic_cell_side_angstrom": 10.853, "positions_angstrom": {"Ga": [[3.299, 4.6, 4.789], [1.08, 7.679, 5.763], [0.971, 2.072, 6.849], [8.641, 1.531, 7.842], [0.092, 4.956, 5.258], [2.504, 9.28, 3.458], [2.848, 0.392, 1.108], [0.08, 8.905, 0.602], [2.217, 6.558, 10.31], [4.078, 3.331, 7.894], [2.868, 8.993, 8.389], [4.832, 5.142, 10.67], [8.931, 9.473, 2.841], [6.937, 7.306, 9.411], [7.705, 3.552, 5.592], [6.494, 6.343, 6.687], [9.926, 3.171, 10.127], [9.721, 6.312, 10.441], [4.714, 8.671, 0.092], [6.223, 5.349, 3.807], [9.521, 7.401, 7.405], [9.912, 3.528, 3.147], [7.626, 4.247, 1.203], [3.274, 6.299, 7.047], [0.012, 1.03, 1.366], [1.673, 1.626, 3.885], [2.383, 2.912, 10.46], [10.738, 10.23, 8.552]], "O": [[3.164, 5.541, 0.643], [6.88, 0.885, 0.338], [4.012, 4.605, 6.57], [0.192, 5.071, 3.329], [7.296, 4.74, 6.954], [9.362, 3.955, 4.854], [8.623, 3.082, 8.835], [10.485, 8.986, 7.143], [0.041, 1.954, 3.017], [8.172, 7.215, 10.763], [7.99, 0.007, 8.554], [2.506, 8.1, 6.845], [4.895, 7.195, 6.962], [6.063, 3.82, 0.345], [0.53, 7.035, 0.165], [1.792, 2.029, 1.1], [9.248, 4.643, 0.246], [2.621, 0.281, 3.052], [3.651, 1.313, 10.416], [9.925, 9.466, 10.018], [4.367, 5.53, 3.634], [0.812, 3.723, 9.808], [10.049, 8.192, 2.087], [5.245, 7.095, 0.941], [5.968, 5.731, 9.272], [6.04, 8.866, 9.691], [3.17, 8.147, 9.995], [7.986, 1.826, 6.172], [10.372, 6.659, 5.895], [1.129, 10.344, 1.021], [8.898, 9.821, 4.655], [4.189, 9.008, 4.137], [4.228, 9.946, 1.294], [6.353, 3.683, 4.429], [0.973, 0.887, 5.457], [10.024, 1.467, 10.656], [4.292, 10.059, 7.808], [2.016, 5.954, 5.451], [10.074, 6.176, 8.658], [6.871, 6.694, 4.926], [2.347, 3.148, 4.522], [2.197, 6.04, 8.543], [7.697, 7.483, 7.688], [0.992, 8.98, 4.515], [8.495, 2.958, 2.145], [6.425, 9.721, 6.092], [6.412, 0.654, 3.493], [7.165, 8.818, 2.784], [0.478, 3.84, 6.702], [2.187, 7.791, 2.371], [7.303, 5.62, 2.345], [9.222, 0.031, 1.758], [1.696, 10.313, 8.808], [5.634, 2.498, 8.385], [3.696, 3.943, 9.63], [2.604, 2.199, 7.726], [10.481, 1.078, 7.782]], "Zn": [[7.129, 7.36, 1.575], [7.292, 8.542, 4.812], [10.586, 10.26, 5.431], [3.725, 6.67, 2.229], [7.505, 1.25, 2.099], [4.594, 8.983, 6.005], [6.905, 3.993, 8.695], [0.673, 4.898, 8.256], [8.471, 0.069, 10.501], [6.34, 10.018, 8.059], [5.614, 1.917, 10.309], [5.394, 10.031, 2.944], [0.525, 6.817, 2.604], [7.186, 0.42, 5.171], [3.311, 0.67, 8.605]]}}, "structure_relaxed_by_dft": {"cubic_cell_side_angstrom": 10.815, "positions_angstrom": {"Ga": [[3.282, 4.596, 4.771], [1.02, 7.724, 5.767], [0.995, 2.072, 6.799], [8.625, 1.521, 7.816], [0.11, 4.946, 5.215], [2.484, 9.246, 3.419], [2.852, 0.415, 1.106], [0.106, 8.859, 0.612], [2.198, 6.486, 10.273], [4.093, 3.331, 7.855], [2.866, 8.951, 8.376], [4.835, 5.165, 10.65], [8.897, 9.417, 2.847], [6.928, 7.306, 9.371], [7.684, 3.543, 5.572], [6.439, 6.31, 6.692], [9.916, 3.154, 10.111], [9.683, 6.294, 10.418], [4.701, 8.627, 0.089], [6.202, 5.313, 3.801], [9.474, 7.368, 7.361], [9.885, 3.502, 3.117], [7.603, 4.214, 1.196], [3.239, 6.305, 6.999], [0.004, 1.014, 1.37], [1.692, 1.623, 3.855], [2.41, 3.007, 10.503], [10.71, 10.195, 8.526]], "O": [[3.11, 5.445, 0.668], [6.858, 0.845, 0.323], [4.033, 4.618, 6.53], [0.22, 5.031, 3.276], [7.282, 4.721, 6.943], [9.321, 3.964, 4.809], [8.616, 3.075, 8.811], [10.503, 8.93, 7.099], [0.016, 1.892, 3.045], [8.144, 7.21, 10.742], [8.003, 10.783, 8.505], [2.508, 8.133, 6.78], [4.867, 7.203, 6.984], [6.038, 3.798, 0.337], [0.531, 6.993, 0.171], [1.783, 2.066, 1.147], [9.226, 4.624, 0.266], [2.682, 0.294, 3.05], [3.642, 1.364, 10.412], [9.903, 9.394, 9.981], [4.351, 5.499, 3.596], [0.828, 3.76, 9.813], [10.004, 8.136, 2.083], [5.213, 7.006, 0.907], [5.976, 5.72, 9.229], [6.04, 8.868, 9.678], [3.173, 8.068, 9.967], [7.977, 1.815, 6.142], [10.304, 6.636, 5.843], [1.142, 10.304, 1.064], [8.844, 9.806, 4.658], [4.16, 8.925, 4.115], [4.22, 9.904, 1.285], [6.308, 3.634, 4.416], [1.04, 0.851, 5.436], [10.026, 1.429, 10.589], [4.278, 10.046, 7.814], [1.996, 5.959, 5.417], [9.997, 6.14, 8.625], [6.831, 6.661, 4.924], [2.27, 3.171, 4.538], [2.14, 6.056, 8.48], [7.654, 7.498, 7.64], [0.951, 8.966, 4.446], [8.472, 2.904, 2.115], [6.371, 9.711, 6.062], [6.351, 0.665, 3.479], [7.119, 8.784, 2.785], [0.447, 3.823, 6.673], [2.165, 7.777, 2.304], [7.295, 5.588, 2.348], [9.178, 0.004, 1.735], [1.701, 10.272, 8.844], [5.642, 2.472, 8.351], [3.707, 3.989, 9.571], [2.621, 2.205, 7.677], [10.466, 1.069, 7.729]], "Zn": [[7.103, 7.326, 1.582], [7.226, 8.509, 4.817], [10.541, 10.279, 5.389], [3.679, 6.629, 2.222], [7.468, 1.22, 2.088], [4.532, 8.986, 5.994], [6.904, 3.984, 8.7], [0.639, 4.875, 8.219], [8.442, 0.01, 10.462], [6.318, 9.995, 8.024], [5.608, 1.901, 10.271], [5.35, 9.988, 2.946], [0.523, 6.772, 2.573], [7.17, 0.426, 5.138], [3.285, 0.69, 8.61]]}}, "run_times": ["melt and quench on the learned potential PET-MAD-S 1.6, 6 runs (100 atoms): 1,724 to 3,545 s each on 16 vCPUs (AMD EPYC, Intel Xeon).", "r²SCAN+rVV10 relaxation in VASP, 6 runs (100 atoms): 383 to 1,837 s each on 16 vCPUs (AMD EPYC, Intel Xeon).", "r²SCAN response to a field in VASP, 4 runs (100 atoms): 1,769 to 2,969 s each on 16 vCPUs (AMD EPYC, Intel Xeon).", "r²SCAN+rVV10 force constants in VASP, 4 runs (100 atoms): 1,052 to 1,498 s each on 16 vCPUs (AMD EPYC, Intel Xeon).", "r²SCAN+rVV10 elastic constants in VASP, 6 runs (100 atoms): 1,537 to 3,436 s each on 16 vCPUs (AMD EPYC, Intel Xeon).", "HSE06 levels in VASP, 4 runs (100 atoms): 227 to 393 s each on 16 vCPUs (AMD EPYC, Intel Xeon).", "r²SCAN optical spectrum in VASP, 4 runs (100 atoms): 1,176 to 1,636 s each on 16 vCPUs (Intel Xeon)."]}